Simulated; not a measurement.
{"formula": "Hg3SeS2", "space_group": "Cc", "property": "effective masses", "method": {"name": "HSE06 with spin–orbit coupling and without phonons, as the bare bands' conductivity masses, averaged over each edge's carriers at 300 K", "program": "dft"}, "caution": "Some of these results are doubtful; see the notes after them.", "values": {"electron_mass_mₑ": 0.03, "electron_mass_in_the_lightest_direction_mₑ": 0.028, "electron_mass_in_the_heaviest_direction_mₑ": 0.031, "electron_density_of_states_mass_mₑ": 0.024, "effective_density_of_conduction_states_at_300_K_per_cm3": 9.1e+16, "hole_mass_mₑ": 0.76, "hole_mass_in_the_lightest_direction_mₑ": 0.62, "hole_mass_in_the_heaviest_direction_mₑ": 0.91, "hole_density_of_states_mass_mₑ": 1.2, "effective_density_of_valence_states_at_300_K_per_cm3": 3.2e+19}, "structure": {"cell": {"a": 7.319, "b": 12.686, "c": 7.314, "beta": 109.46}, "sites": [["Hg", "4a", 0, 0.0821, 0], ["Hg", "4a", 0.0131, 0.2441, 0.5035], ["Hg", "4a", 0.0138, 0.4093, 0.0145], ["Se", "4a", 0.3844, 0.0843, 0.1299], ["S", "4a", 0.3835, 0.2535, 0.632], ["S", "4a", 0.3836, 0.4171, 0.1302]], "relaxed_in": "r²SCAN+rVV10", "starting_structure": "a calculated one from the Alexandria database"}, "ground_state": {"method": "r²SCAN+rVV10", "program": "dft", "energy_above_hull_meV_per_atom": 38, "magnetic_order": "none"}, "notes_on_the_results": {"notes": ["Electrons at 300 K, from the DFT code's levels in HSE06, with spin–orbit coupling. The sums are on a k-mesh of 456,192 points, calculated only where there are carriers. HSE06's levels were found at 189 distinct points, and give a gap of 0.15 eV. The electrons lie in one valley at Γ.", "Over all their valleys, the conductivity mass is 0.028 mₑ at 12° from [10−1] and 0.031 across that direction, with a harmonic mean of 0.030. The density-of-states mass is 0.024 mₑ, and so the complexity factor is 0.7, which is that mass over the conductivity mass's harmonic mean in all three directions, both unrounded, to the power 3/2. Among the calculated states within 0.1 eV of the edge, the next band lies at least 2.01 eV higher at the same wavevector.", "By our limits, HSE06 was made self-consistent on a thinned k-mesh here. In our tests such a mesh left light masses up to 7% off where the direct gap was under 0.8 eV.", "The least direct gap is only 0.15 eV. Light masses often go nearly as that gap, and then share HSE06's error in it. Their mean at 300 K can be well above the mass at the edge itself.", "Holes at 300 K, from the DFT code's levels in HSE06, with spin–orbit coupling. The sums are on a k-mesh of 15,488 points, calculated only where there are carriers. HSE06's levels were found at 1,210 distinct points, and give a gap of 0.15 eV. The holes lie in one valley at Γ.", "Over all their valleys, the conductivity mass is 0.62 mₑ at 10° from the normal to the ab plane, 0.83 at 10° from a and 0.91 along b, with a harmonic mean of 0.76. The density-of-states mass is 1.17 mₑ, and so the complexity factor is 1.9, which is that mass over the conductivity mass's harmonic mean in all three directions, both unrounded, to the power 3/2. Among the calculated states within 0.1 eV of the edge, the next band lies at least 0.02 eV lower at the same wavevector.", "The remaining notes are on the crystal's structure and ground state.", "The ground state's bands, in r²SCAN+rVV10, touch or overlap only slightly, and that functional can close a real gap."], "on_the_method": {"known_error": "We have no test on so narrow a gap, and in our tests on 15 crystals without moments and with gaps over 1 eV, HSE06's electron masses were typically 10% from the measured ones, while holes' are less sure."}}, "run_times": {"this_property": ["HSE06 single point with band energies, 2 runs (12 atoms, 60 k-points): 70 s (bands at 1 k-point) and 79 s (bands at 5 k-points) on 16 vCPUs (AMD EPYC).", "r²SCAN single point with band energies, 4 runs (12 atoms, 3×3×3 k-mesh, bands at 44 k-points): 38 to 41 s each on 4 vCPUs (AMD EPYC), summing to 2.6 min.", "HSE06+SOC single point with band energies, 187 runs (12 atoms, 3×3×3 k-mesh): from 3.0 min (bands at 8 k-points) to 10 min (bands at 7 k-points) on 32 vCPUs (AMD EPYC), summing to 16 h.", "Together these used 524 vCPU-hours."]}}